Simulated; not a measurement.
{"formula": "Ba2CuN2", "space_group": "I4/mmm", "property": "magnetic ground state among collinear orders", "method": {"name": "r²SCAN", "program": "dft", "known_error": "On metals with no moment on V to Ni or in an f shell in our tests, it told rightly whether a magnet has a net moment or is an antiferromagnet in 4 of 7, gave moments to 7 of 18 that have no magnetic order, and made weak magnets' moments several times too large. Its competing phases and elements may have used any of our builds. Put on one zero, their energies agreed within 0.13 meV per atom in nine of ten, but about one magnetic run in fifty ended in another state."}, "notes": ["The moments are spins alone, and a site's is that within a sphere whose radius is about 0.4 of its atom's shortest bond.", "r²SCAN can give a metal moments that are too large, or that the real one lacks, and can choose the wrong order."], "caution": "Some of these results are doubtful; see the notes after them.", "structure": {"cell": {"a": 4.075, "c": 12.948}, "sites": [["Ba", "4e", 0, 0, 0.3501], ["Cu", "2a", 0, 0, 0], ["N", "4e", 0, 0, 0.1381]], "relaxed_in": "r²SCAN", "starting_structure": "a calculated one from the Alexandria database"}, "values": {"magnetic_order": "ferromagnetic", "kind_of_order_is_decided_in_this_method": false, "net_moment_μB_per_formula_unit": 1.0, "magnetisation_T": 0.11, "site_moments_μB": {"Cu": 0.24, "N": 0.29}, "spin_polarisation_at_fermi_level_percent": -100, "whole_band_gap_of_the_insulating_spin_eV": 0.75, "list_of_orders": [{"order": "parallel spins", "energy_meV_per_magnetic_atom": 0}, {"order": "spins opposed in none of the Cu–Cu pairs at 4.08 Å and all at 7.09 Å", "energy_meV_per_magnetic_atom": 2.8}, {"order": "spins opposed in all of the Cu–Cu pairs at 4.08 Å and half at 7.09 Å", "energy_meV_per_magnetic_atom": 3.0}, {"order": "spins opposed in 1/4 of the Cu–Cu pairs at 4.08 Å and 1/4 at 7.09 Å", "energy_meV_per_magnetic_atom": 10.7}]}, "ground_state": {"method": "r²SCAN", "program": "dft", "energy_above_hull_meV_per_atom": 80}, "notes_on_the_results": {"notes": ["By their coarse meshes of k-points, the list's energies can be several meV off.", "The polarisation is averaged over about 0.1 eV, and is negative since it favours the minority spin.", "The magnetic order is undecided, since the lowest states are too close to rank with confidence. One of them has opposed spins and no net moment, and the values are for another.", "This is the lowest state found from six collinear starts. The list's distances and energies, per Cu, are from rougher runs with fewer k-points, on the structure relaxed from parallel spins. With the full k-points, and relaxed only where that promised a gain, the best other state lies 3.2 meV per Cu higher. The list leaves out further states, from +74 up.", "It is a half-metal, with its gap in the majority spin."]}}